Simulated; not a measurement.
{"formula": "NiRhAu2", "space_group": "P4mm", "property": "plasma frequency and Fermi velocity", "method": {"name": "r²SCAN", "program": "The DFT code and BoltzTraP2 26.3.1", "known_error": "In our tests on 28 metals, its plasma frequencies missed the measured ones by 13% in the median and were mostly too high, most of all in the magnets Fe and FeSn, at 1.7 and 2.6 times the measured."}, "notes": ["BoltzTraP2 interpolated the bands from 767 irreducible k-points. The sums over the Fermi surface are at 300 K, without spin–orbit coupling. The plasma frequency is Drude's, unscreened. All electrons are taken to have one mean free path λ, which isn't calculated. Correlations that make electrons heavier are left out.", "These are the figures of the magnetic order that is given, and can change much with that order.", "The remaining notes are on the crystal's structure and ground state.", "The magnetic orders were compared without spin–orbit coupling, which is strong on Rh, and can change which is lowest.", "r²SCAN can give a metal moments that are too large, or that the real one lacks, and can choose the wrong order."], "caution": "The crystal's structure or ground state is in some doubt; see the notes after the results.", "values": {"plasma_frequency_eV": 5.78, "rms_fermi_velocity_1e5_m_per_s": 5.53, "resistivity_times_mean_free_path_1e-16_ohm_m2": 9.9, "lowest_plasma_frequency_eV": 5.49, "highest_plasma_frequency_eV": 5.91, "resistivity_times_mean_free_path_along_best_axis_1e-16_ohm_m2": 8.79, "resistivity_times_mean_free_path_along_worst_axis_1e-16_ohm_m2": 13.2, "spin_polarisation_of_current_percent": 49}, "structure": {"cell": {"a": 2.798, "c": 7.651}, "sites": [["Ni", "1a", 0, 0, 0], ["Rh", "1b", 0.5, 0.5, 0.2016], ["Au", "1a", 0, 0, 0.4711], ["Au", "1b", 0.5, 0.5, 0.7616]], "relaxed_in": "r²SCAN", "starting_structure": "a calculated one from the Alexandria database"}, "ground_state": {"method": "r²SCAN", "program": "dft", "energy_above_hull_meV_per_atom": 66, "magnetic_order": "ferromagnetic", "kind_of_order_is_decided_in_this_method": false}, "notes_on_the_results": {"notes": ["The plasma frequency is 5.91 eV in the ab plane and 5.49 along c, with a root mean square of 5.78.", "The resistivity times λ is 8.79 × 10⁻¹⁶ Ω m² in the ab plane and 13.2 along c, with a harmonic mean of 9.90.", "The mean plasma frequency is 4.98 eV for the majority spin and 2.93 eV for the minority spin, which add in squares. In these sums the two spins have 0.18 and 0.45 states per eV and atom, with root-mean-square velocities of 8.99 and 3.31 × 10⁵ m/s. With one relaxation time, the current's spin polarisation is 49%, in favour of the majority spin.", "The remaining notes are on the crystal's structure and ground state.", "The magnetic order is undecided, since the lowest states are too close to rank with confidence."]}, "run_times": {"this_property": ["r²SCAN single point with band energies, 5 runs (4 atoms, 3,468 k-points, spin-polarised): from 24 s (bands at 320 k-points) to 40 s (bands at 315 k-points) on 16 vCPUs (Intel Xeon), summing to 2.7 min.", "BoltzTraP2, band interpolation and Boltzmann transport, 3 runs (4 atoms, 11 bands): from 25 s (126 irreducible k-points) to 32 s (767 irreducible k-points) on 4 vCPUs (AMD EPYC), summing to 85 s.", "Together these used 49 vCPU-minutes."]}}